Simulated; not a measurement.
{"formula": "CuAs2Cl", "space_group": "R3m", "property": "electric field gradients and quadrupole couplings", "method": {"name": "r²SCAN+rVV10", "program": "dft", "known_error": "In our tests on 74 crystals, 83 quadrupole couplings of various elements lay typically 10% from the measured ones, and within 25% four times in five, though small ones can be far off."}, "notes": ["The gradients are for atoms at rest. Vzz is the tensor's principal value of largest size. A coupling is the size of eQVzz/h, for the isotope's tabulated quadrupole moment Q (Stone, IAEA, INDC(NDS)-0833, 2021). A site's number counts its element's sites in the structure's order.", "The remaining notes are on the crystal's structure and ground state.", "r²SCAN binds monovalent Cu in halides too weakly against divalent Cu and the metal, by 0.3 to 0.5 eV for each Cu atom in our tests against measurement. So it makes the real CuCl, CuBr and CuI unstable, and halides with less Cu too stable.", "r²SCAN+rVV10 puts Cu's and Ag's filled d levels too high, so such a compound's gap is typically 0.6 to 1.1 eV too narrow, and can close."], "values": {"sites": {"Cu": {"Vzz_1e21_V_per_m2": 4.75, "asymmetry": 0.0, "Vzz_axis": "along c", "isotope": "63Cu", "quadrupole_coupling_size_MHz": 25.3, "highest_NQR_line_MHz": 12.6}, "As1": {"Vzz_1e21_V_per_m2": -5.62, "asymmetry": 0.0, "isotope": "75As", "quadrupole_coupling_size_MHz": 42.3, "highest_NQR_line_MHz": 21.1}, "As2": {"Vzz_1e21_V_per_m2": -8.15, "asymmetry": 0.0, "isotope": "75As", "quadrupole_coupling_size_MHz": 61.3, "highest_NQR_line_MHz": 30.6}, "Cl": {"Vzz_1e21_V_per_m2": -1.55, "asymmetry": 0.0, "isotope": "35Cl", "quadrupole_coupling_size_MHz": 3.07, "highest_NQR_line_MHz": 1.53}}}, "structure": {"cell": {"a": 3.584, "c": 22.017}, "sites": [["Cu", "3a", 0, 0, 0], ["As", "3a", 0, 0, 0.2498], ["As", "3a", 0, 0, 0.5189], ["Cl", "3a", 0, 0, 0.7152]], "relaxed_in": "r²SCAN+rVV10", "starting_structure": "a calculated one from the Alexandria database"}, "ground_state": {"method": "r²SCAN+rVV10", "program": "dft", "energy_above_hull_meV_per_atom": 92, "magnetic_order": "none"}, "notes_on_the_results": {"notes": ["By Löwdin's projections, Cu's d orbitals hold 9.79 electrons, and dxy + dx²−y² − (dxz + dyz)/2 − dz² is +0.03, with z along the axis of Vzz. These counts move charge from anions to cations, so they compare only between sites with like neighbours, and to about 0.03 electron. A positive imbalance makes Vzz more positive, but uneven p orbitals, which aren't counted, often outweigh it.", "The remaining notes are on the crystal's structure and ground state.", "The crystal lies 92 meV per atom above another structure of this formula, one from our own calculations in space group R3m too but with its atoms arranged differently."]}, "run_times": {"this_property": ["r²SCAN+rVV10 single point with electric field gradients (4 atoms, 512 k-points): 12 s on 4 vCPUs (AMD EPYC).", "r²SCAN+rVV10 single point (4 atoms, 512 k-points): 23 s on 4 vCPUs (Intel Xeon).", "Together these used 2.3 vCPU-minutes."]}}